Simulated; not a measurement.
{"formula": "C10H10BCl2F4Mo", "space_group": "Pmmn", "property": "relaxed structure and formation energy", "method": {"name": "r²SCAN+rVV10", "program": "dft", "known_error": "On molecular and organic crystals with hydrogen in our tests, none with a Hubbard U, it put 14 formation energies 0.1 eV per atom below their measured enthalpies, and made volumes 5% too small, on average. Its competing phases and elements may have used any of our builds. Put on one zero, their energies agreed within 0.13 meV per atom in nine of ten, but about one magnetic run in fifty ended in another state."}, "notes": ["The hull is built from a list of measured and predicted phases of these elements, in the same method. Most of those were relaxed by a learned potential and then loosely by DFT, which in a few left the potential's cell as it was.", "In our tests the cohesive energies of 22 transition metals missed by 0.4 eV per atom on average, and a compound carries its elements' errors in proportion.", "The formation energy leaves out zero-point energy, which matters with so much hydrogen.", "The cohesive energy is relative to free atoms, and not to free molecules.", "An organic compound can lie far above the hull and still keep, since its bonds change only over high barriers.", "The groups are judged by their atoms' distances, and leave out bonds to metals.", "A label such as C1 counts that element's sites, in the structure's order.", "Our list of phases has no other structure of this formula, so none was compared.", "Without a U, the gap in r²SCAN+rVV10 of a compound with moments on an open d shell can be several times too narrow.", "r²SCAN+rVV10 can choose the wrong magnetic order, or give one to a crystal that really has none."], "caution": "Some of these results are doubtful; see the notes after them.", "structure": {"origin_choice": 2, "cell": {"a": 8.927, "b": 9.459, "c": 6.846}, "sites": [["Mo", "2a", 0.25, 0.25, 0.1931], ["B", "2b", 0.25, 0.75, 0.6132], ["C", "4e", 0.25, 0.0062, 0.1513], ["C", "8g", 0.1212, 0.04, 0.2644], ["C", "8g", 0.17, 0.0974, 0.4432], ["H", "4e", 0.25, 0.5374, 0.0054], ["H", "8g", 0.0061, 0.031, 0.2183], ["H", "8g", 0.099, 0.1346, 0.5596], ["Cl", "4f", 0.0647, 0.25, 0.9385], ["F", "4e", 0.25, 0.6283, 0.7311], ["F", "4f", 0.6218, 0.25, 0.5047]], "relaxed_in": "r²SCAN+rVV10", "before_relaxation": {"source": "a measured one from the Crystallography Open Database", "space_group": "Pmmn", "origin_choice": 2, "cell": {"a": 9.304, "b": 9.571, "c": 6.864}, "sites": [["Mo", "2a", 0.25, 0.25, 0.1831], ["B", "2b", 0.25, 0.75, 0.615], ["C", "4e", 0.25, 0.0098, 0.1476], ["C", "8g", 0.1292, 0.0437, 0.2577], ["C", "8g", 0.1753, 0.0995, 0.4294], ["H", "4e", 0.25, 0.5285, 0.0231], ["H", "8g", 0.034, 0.0306, 0.2206], ["H", "8g", 0.1168, 0.132, 0.5294], ["Cl", "4f", 0.0729, 0.25, 0.9304], ["F", "4e", 0.25, 0.632, 0.7269], ["F", "4f", 0.6316, 0.25, 0.5023]]}}, "values": {"formation_energy_eV_per_atom": -0.68, "energy_above_hull_meV_per_atom": 113, "cohesive_energy_eV_per_atom": 4.93, "band_gap_eV": 1.61, "gap_is_direct": true, "least_direct_gap_eV": 1.61, "density_g_per_cm3": 2.2, "volume_Å3_per_atom": 10.32, "magnetic_order": "antiferromagnetic", "kind_of_order_is_decided_in_this_method": false, "net_moment_μB_per_formula_unit": 0.0, "covalent_groups_of_non_metals_per_formula_unit": {"BF4": 1, "C5H5": 2}, "dimensions_of_bonding": 0, "is_polar": false, "nearest_neighbours_Å": {"C–H": 1.08, "B–F": 1.4, "Mo–C": 2.32, "Mo–Cl": 2.4}, "neighbours": {"Mo": "10 C (2 at 2.32 and 8 at 2.35 Å) and 2 Cl at 2.40 Å", "B": "4 F (2 at 1.40 and 2 at 1.41 Å)", "C1, C2 and C3": "1 H at 1.08 Å, 2 C at 1.41 to 1.43 Å (C–C–C 108°) and 1 Mo at 2.32 to 2.35 Å", "H1, H2 and H3": "1 C at 1.08 Å", "Cl": "1 Mo at 2.40 Å", "F1 and F2": "1 B at 1.40 to 1.41 Å"}, "lowest_mixture_of_other_formulas": [{"formula": "CH4", "space_group": "I-43m", "share_of_atoms": 0.446, "formation_energy_eV_per_atom": -0.258, "structure_is_from": "the Materials Project"}, {"formula": "C", "share_of_atoms": 0.268}, {"formula": "BF3", "space_group": "P2_1/c", "share_of_atoms": 0.143, "formation_energy_eV_per_atom": -3.015, "structure_is_from": "the Materials Project"}, {"formula": "MoCl2F", "space_group": "C2/m", "share_of_atoms": 0.143, "formation_energy_eV_per_atom": -1.726, "structure_is_from": "our own calculations"}], "energy_above_that_mixture_meV_per_atom": 113}, "measured": ["Measured at 297 K: a = 9.304 Å, b = 9.571 Å and c = 6.864 Å (Kuo et al., Organometallics, 2013; COD 4080665). The relaxed volume is 5.4% smaller. In the measured cell, the relaxed fractional coordinates put every atom but H within 0.11 Å of its measured place, and every H within 0.27 Å. A measured place of H is often rough, above all where it was found with X-rays, which hardly see H and put it too near the atom that it is bonded to. One B atom's 4 nearest F in the measured crystal lie at a mean of 1.37 Å, and in the relaxed one the same atoms lie at a mean of 1.40 Å. Either the calculation or the measurement may be at fault, since published coordinates are often much less sure than the cell."], "notes_on_the_results": {"notes": ["DFT reaches this structure both by itself and after a learned potential has taken the relaxation's first steps. No distortion of lower symmetry was looked for, except any that an order of spins or orbitals brings, so the crystal may be unstable against one.", "The lowest orders that were compared lie within 1 meV per magnetic atom of each other, so in this method the crystal would order only below about 10 K, if at all, unless other pairs of spins couple more strongly.", "Its volume ends 5% smaller than in the measured structure from which it began. The calculation leaves out thermal and zero-point expansion.", "The strongest bonds, judged by their lengths, form separate MoC₁₀H₁₀Cl₂ and BF₄ groups, and the shortest contact between those is H–F at 2.07 Å. Between atoms other than H it is C–F at 2.99 Å.", "The formation energy is relative to bcc Mo, α-rhombohedral B, graphite, H₂ molecules, Cl₂ molecules and F₂ molecules.", "The magnetic order is undecided, since the lowest states are too close to rank with confidence.", "The gap depends on the order: in r²SCAN+rVV10 and on the same k-points, another state, with a net moment of 1.0 μB per formula unit, has a gap that is 0.13 eV narrower.", "The band gap is direct, at Γ. The valence bands are as high at the zone-boundary point k = (0.5, 0.5, 0), to within 0.01 eV. The conduction bands are as low at the zone-boundary point k = (0, 0, 0.5), to within 0.01 eV. Here k is in the reciprocal axes of the conventional cell."]}, "run_times": {"relaxation_and_ground_state": ["The learned potential PET-MAD, first guess at the structure, which DFT may not use (56 atoms): 34 s on 4 vCPUs (AMD EPYC).", "r²SCAN+rVV10 single point, 10 runs: from 6 s (56 atoms, 3×3×3 k-mesh, light settings) to 44 s (112 atoms, 8 k-points, spin-polarised, light settings) on 16 vCPUs, summing to 2.9 min.", "r²SCAN+rVV10 relaxation, 4 runs (56 atoms, spin-polarised): from 26 s (12 k-points, 8 steps) to 65 s (72 k-points, 2 steps) on 16 vCPUs, summing to 2.9 min.", "r²SCAN+rVV10 single point with band energies, 2 runs (56 atoms, 72 k-points, spin-polarised): 42 s (bands at 25 k-points) and 72 s (bands at 40 k-points) on 16 vCPUs.", "Together these used 2.1 vCPU-hours."]}}